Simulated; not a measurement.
{"formula": "Zr2CoAu", "space_group": "P4/mmm", "property": "magnetic ground state among collinear orders", "method": {"name": "r²SCAN", "program": "dft", "known_error": "On metals of V to Ni other than oxides and halides in our tests, it told rightly whether a magnet has a net moment or is an antiferromagnet in 82 of 96, made strong magnets' net moments 14% too large on average, and gave moments to 13 of 22 that have no magnetic order. Its competing phases and elements may have used any of our builds. Put on one zero, their energies agreed within 0.13 meV per atom in nine of ten, but about one magnetic run in fifty ended in another state."}, "notes": ["The moments are spins alone, and a site's is that within a sphere whose radius is about 0.4 of its atom's shortest bond.", "The values with spin–orbit coupling rest on a further run, with no atom moved and the spins started along c. All the others leave it out.", "r²SCAN puts the magnetic metals Cr, Fe and Co too low in energy beside many of their compounds, so one that has been made can seem unstable, most of all where that element is among its competing phases.", "Plain r²SCAN's moments in the antiferromagnetic metals that we tested were about right where the measured ones are large, but 1 to 2 μB too high where those are about 2 μB or less. Plain r²SCAN also gives moments, small or large, to many metals that have no magnetic order."], "caution": "Some of these results are doubtful; see the notes after them.", "values": {"magnetic_order": "antiferromagnetic", "kind_of_order_is_decided_in_this_method": true, "net_moment_μB_per_formula_unit": 0.0, "site_moments_μB": {"Zr": [0.05, -0.05], "Co": [1.67, -1.67]}, "with_spin_orbit": {"sizes_of_spin_moments_μB": {"Co": 1.67}}, "without_it_on_the_same_k_points": {"sizes_of_spin_moments_μB": {"Co": 1.67}}, "list_of_orders": [{"order": "the ground state's order (spins opposed in none of the Co–Co pairs at 3.20 Å, none at 4.52 Å and 1/5 at 7.14 Å)", "energy_meV_per_magnetic_atom": -8.4}, {"order": "parallel spins", "energy_meV_per_magnetic_atom": 0}, {"order": "spins opposed in half of the Co–Co pairs at 3.20 Å, all at 4.52 Å and 2/5 at 7.14 Å", "energy_meV_per_magnetic_atom": 6.2}, {"order": "spins opposed in half of the Co–Co pairs at 3.20 Å, all at 4.52 Å and 3/5 at 7.14 Å", "energy_meV_per_magnetic_atom": 9.3}, {"order": "spins opposed in all of the Co–Co pairs at 3.20 Å, none at 4.52 Å and 4/5 at 7.14 Å", "energy_meV_per_magnetic_atom": 25}]}, "structure": {"cell": {"a": 3.233, "c": 6.993}, "sites": [["Zr", "2g", 0, 0, 0.2283], ["Co", "1c", 0.5, 0.5, 0], ["Au", "1d", 0.5, 0.5, 0.5]], "relaxed_in": "r²SCAN", "starting_structure": "a calculated one from the Alexandria database"}, "ground_state": {"method": "r²SCAN", "program": "dft", "energy_above_hull_meV_per_atom": 57}, "notes_on_the_results": {"notes": ["By their coarse meshes of k-points, the list's energies can be several meV off.", "The crystal's relaxation began in space group P2/m with 4 atoms in the primitive cell, and ended within 0.03 Å of the higher symmetry of space group P4/mmm.", "Spins are parallel out to 6.47 Å, and opposed in all of the Co–Co pairs at 6.99 Å and in none at 7.23 Å. The spins form alternating (001) layers, 7.0 Å apart.", "This is the lowest state found from eight collinear starts. The list's distances and energies, per Co, are from rougher runs with fewer k-points, on the structure relaxed from parallel spins. With the two compared states relaxed and with the full k-points, this state lies 14.1 meV per Co below parallel spins. The list leaves out further states, from +24 up."]}}